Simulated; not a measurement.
{"formula": "Mg", "space_group": "P6_3/mmc", "property": "the elastic constants, and the bulk, shear and Young's moduli", "method": {"name": "small strains, starting from the crystal as relaxed in LAK", "program": "VASP 6.6.1", "run_in": "LAK", "as_run": ["VASP strained the relaxed crystal, in LAK."], "in_general": "The cell is strained slightly along each independent direction, its atoms are relaxed, and the elastic constants are read from the stresses, in the ground state's own method and magnetic order. The moduli are Hill's means for a dense polycrystal at 0 K. They say how a perfect crystal gives at first, and nothing of when it yields or breaks. Our DFT code, VASP or ABINIT gives the forces and stresses, and our own scripts fit the constants to them. Outside our DFT code they also relax the atoms, and they correct VASP's stress for its cutoff."}, "notes": ["VASP strained the relaxed crystal, in LAK."], "structure": {"cell": {"a": 3.154, "c": 5.182}, "sites": [["Mg", "2c", "1/3", "2/3", 0.25]], "relaxed_in": "LAK", "starting_structure": "a measured one from the Crystallography Open Database"}, "values": {"bulk_modulus_in_GPa": 42, "shear_modulus_in_GPa": 25, "Young's_modulus_in_GPa": 63}, "notes_on_the_results": {"notes": ["Elastic constants in GPa (atoms relaxed under strains of about 2%, x along a and y in the plane of a and b): C₁₁ = 77.7, C₁₂ = 31.2, C₁₃ = 21.3, C₃₃ = 76.4, C₄₄ = 25.1.", "A polycrystal, by Hill's mean: bulk modulus 42.1 GPa, shear modulus 25.1 GPa, Young's modulus 62.9 GPa, Poisson's ratio 0.25."]}, "run_times": {"this_calculation": ["The learned potential PET-OMat, finite-difference Hessian to precondition DFT's relaxation, 4 runs (2 atoms): 1 to 11 s each on 4 vCPUs (AMD EPYC), summing to 22 s.", "VASP, LAK relaxation in a fixed cell for the elastic constants, 2 runs (2 atoms, 10,816 k-points, 1 step): 44 to 48 s each on 16 vCPUs.", "VASP, LAK relaxation in a fixed cell for the elastic constants, 2 runs (2 atoms, 10,816 k-points): 3.8 min (2 steps) and 4.0 min (3 steps) on 32 vCPUs (Intel Xeon).", "Together these used 4.5 vCPU-hours."]}}